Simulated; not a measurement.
{"formula": "LiTaF6", "space_group": "R-3", "property": "effective masses", "method": {"name": "r²SCAN without spin–orbit coupling or phonons, as the bare bands' conductivity masses, averaged over each edge's carriers at 300 K", "program": "The DFT code and BoltzTraP2 26.3.1"}, "notes": ["A carrier's mass is the harmonic mean over directions.", "The distance to the next band is the least at one k-point, among the states within 0.1 eV of the edge.", "Spin–orbit coupling on its heavy atoms can change the masses markedly.", "Coordinates of k are in the reciprocal axes of the conventional cell.", "The remaining notes are on the crystal's structure and ground state.", "The gap of a halide in r²SCAN is typically 25 to 35% too narrow, by our tests.", "With spin–orbit coupling a gap in r²SCAN is usually too narrow, so it needn't be nearer the real one than the gap without."], "caution": "Some of these results are doubtful; see the notes after them.", "values": {"electron_mass_mₑ": 29, "electron_masses_by_direction_mₑ": {"in the ab plane": 33, "along c": 23}, "electron_density_of_states_mass_mₑ": 34, "effective_density_of_conduction_states_at_300_K_per_cm3": 4.9e+21, "conduction_bottom_at": "zone-boundary point k = (0.5, 0, 0.5)", "distance_to_the_next_conduction_band_eV": 0.0, "hole_mass_mₑ": 14, "hole_masses_by_direction_mₑ": {"in the ab plane": 15, "along c": 12}, "hole_density_of_states_mass_mₑ": 28, "effective_density_of_valence_states_at_300_K_per_cm3": 3.8e+21, "valence_top_at": "Γ", "distance_to_the_next_valence_band_eV": 0.0}, "structure": {"cell": {"a": 5.205, "c": 13.618}, "sites": [["Li", "3a", 0, 0, 0], ["Ta", "3b", 0, 0, 0.5], ["F", "18f", 0.0088, 0.4023, 0.2475]], "relaxed_in": "r²SCAN", "starting_structure": "a calculated one from the Materials Project"}, "ground_state": {"method": "r²SCAN", "program": "dft", "energy_above_hull_meV_per_atom": 0, "magnetic_order": "none"}, "notes_on_the_results": {"notes": ["Two bands meet at the valence top."], "on_the_method": {"known_error": "We have no test on bands as narrow as its electrons' and holes', whose masses depend strongly on the functional, and whose real carriers often hop as small polarons."}}, "run_times": {"this_property": ["r²SCAN single point with band energies, 3 runs (8 atoms, 98 k-points): from 4 s (bands at 1 k-point) to 9 s (bands at 90 k-points) on 4 vCPUs (AMD EPYC), summing to 19 s.", "r²SCAN single point with band energies, 3 runs (8 atoms, 98 k-points): from 6 s (bands at 320 k-points) to 7 s (bands at 309 k-points) on 16 vCPUs (AMD EPYC), summing to 19 s.", "BoltzTraP2, band interpolation and Boltzmann transport (8 atoms, 11 bands, 373 irreducible k-points): 14 s on 4 vCPUs (AMD EPYC).", "Together these used 7.3 vCPU-minutes."]}}